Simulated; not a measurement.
{"formula": "CaCrSiO5", "space_group": "C2/c", "property": "band gap", "method": {"name": "HSE06, without phonons or spin–orbit coupling", "program": "dft", "known_error": "In our tests on 44 magnetic insulators of 3d metals, HSE06 missed the measured gap, mostly an edge of absorption, by 0.7 eV on average, and was usually too wide."}, "notes": ["The least direct gap is taken within one spin.", "HSE06's band edges were sought on its k-mesh, at points where the ground state's bands lie at or near their edges, and where its own levels pointed to a narrower gap. So a place that symmetry doesn't fix is usually taken from those bands, and is only rough.", "HSE06 can hold up moments and open a false gap in a compound that is really a metal, as many with one d electron or a mixed valence are.", "Coordinates of k are in the reciprocal axes of the conventional cell.", "The remaining notes are on the crystal's structure and ground state.", "r²SCAN+U can choose the wrong magnetic order, or give one to a crystal that really has none."], "caution": "The crystal's structure or ground state is in some doubt; see the notes after the results.", "values": {"band_gap_eV": 1.55, "gap_type": "indirect", "valence_top_at": "near k = (0.73, 0, −0.54)", "conduction_bottom_at": "Γ", "least_direct_gap_eV": 1.98, "least_direct_gap_at": "near k = (0.15, 1, −0.35)", "sizes_of_the_largest_moments_within_atomic_spheres_μB": {"Cr": 1.69, "O": 0.13}}, "structure": {"cell": {"a": 6.507, "b": 8.619, "c": 6.867, "beta": 113.72}, "sites": [["Ca", "4e", 0, 0.3314, 0.25], ["Cr", "4a", 0, 0, 0], ["Si", "4e", 0, 0.6831, 0.25], ["O", "4e", 0, 0.0588, 0.25], ["O", "8f", 0.103, 0.2115, 0.6124], ["O", "8f", 0.1873, 0.4348, 0.9119]], "relaxed_in": "r²SCAN+U (U = 1 eV on Cr)", "starting_structure": "a calculated one from the Open Quantum Materials Database"}, "ground_state": {"method": "r²SCAN+U", "program": "dft", "energy_above_hull_meV_per_atom": 40, "band_gap_eV": 0.16, "magnetic_order": "ferromagnetic", "kind_of_order_is_decided_in_this_method": false}, "notes_on_the_results": {"notes": ["Both edges belong to the majority spin.", "The remaining notes are on the crystal's structure and ground state.", "The magnetic order is undecided, since the lowest states are too close to rank with confidence.", "The gap depends on the order: in r²SCAN+U and on the same k-points, another state, with opposed spins and no net moment, has a gap that is 0.10 eV wider."]}, "run_times": {"this_property": ["HSE06 single point with band energies, 4 runs (16 atoms, 45 k-points, spin-polarised): from 43 s (bands at 9 k-points) to 55 s (bands at 10 k-points) on 16 vCPUs (AMD EPYC), summing to 3.4 min."]}}